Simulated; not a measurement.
{"formula": "SnSe", "space_group": "Pnma", "property": "point defect", "of": {"defect": "interstitial Sn"}, "method": {"name": "DD-RSH-CAM supercell at one k-point, with the atoms held where r²SCAN+rVV10 left them after a search in PBEsol, and corrected for its size", "program": "VASP 6.6.1, with our DFT code for the band gap and the permittivities, and pydefect 0.10.1 for the correction"}, "notes": ["Charges from +4 to 0 were calculated, in a supercell of 48 atoms whose images lie 10.0 Å apart. There, at one mean-value k-point, away from Γ, VASP relaxed 22 defect structures with PBEsol, and then, with r²SCAN+rVV10, the best at each charge that the defect held. A relaxation stops, often at its first step in the second functional, once it is predicted to gain under 4 meV more in the first or 8 meV in the second, and that gain is counted. One that runs out of steps may have up to 50 meV left. The size correction (after Kumagai and Oba) uses a static permittivity of 26 to 37 by axis.", "VASP then ran DD-RSH-CAM on four of the defect's structures and on the perfect cell, with the atoms held. Those are the states that were stable in r²SCAN or might become so, and the hybrid hasn't tested any other charge. The valence-band top is the perfect cell's highest level, moved by r²SCAN's step from its k-point to the true top, and the gap of 1.0 eV is DD-RSH-CAM's by our DFT code. These values leave out spin–orbit coupling, which narrows the ground state's gap by 0.03 eV. DD-RSH-CAM's share of exact exchange falls from 100% at short range to 7% at long range, which is the inverse of the crystal's electronic permittivity, and is half way between at 0.4 Å.", "Each charge's spin was chosen at a k-point that splits degenerate levels, and in PBEsol unless another came close there, so a higher one may be the true one. Only the nearest neighbours are listed, so longer bonds may be left out."], "caution": "Some of these results are doubtful; see the notes after them.", "structure": {"cell": {"a": 11.528, "b": 4.121, "c": 4.577}, "sites": [["Sn", "4c", 0.1179, 0.25, 0.1162], ["Se", "4c", 0.3536, 0.25, 0.0145]], "relaxed_in": "r²SCAN+rVV10", "starting_structure": "a calculated one from the Open Quantum Materials Database"}, "values": {"host_band_gap_eV": 0.97}, "ground_state": {"method": "r²SCAN+rVV10", "program": "our DFT code", "energy_above_hull_meV_per_atom": 0, "magnetic_order": "none"}, "notes_on_the_results": {"notes": ["The study in r²SCAN has these doubts. At a charge of +2 the search missed a lower structure, that of the next charge, so its energy and levels aren't settled. That charge may be the lowest in mid-gap, so the energy there isn't settled. The hybrid ran only on its structures, so a level beside a charge of +2 isn't settled here either.", "A carrier is widely spread in the hybrid. In so small a cell its exchange with itself and the size correction then make its level too deep, so that isn't settled.", "As the Fermi level rises through the gap, the defect's charge seems to go from +4 to +2, then +1, then 0. (+4/+2) isn't settled, and came out 0.08 eV above the valence-band top and 0.89 eV below the conduction-band bottom. It takes more than one electron at once, and there the charge +3 lies at most 0.08 eV higher (which is what a free hole adds to the charge of +2), so the size of any negative U isn't known. (+2/+1) isn't settled, and came out 0.68 eV above the valence-band top and 0.29 eV below the conduction-band bottom. (+1/0) isn't settled, and came out 0.84 eV above the valence-band top and 0.13 eV below the conduction-band bottom. No negative state was found to be stable in the gap.", "Counting from the valence-band top, the study from r²SCAN+rVV10's energies, in HSE06's gap of 1.0 eV, has (+2/+1) at 0.71 eV; (+1/0) at 0.90 eV. That puts (+2/+1) 0.33 eV and (+1/0) 0.14 eV below HSE06's conduction-band bottom. Not all of that study's levels are settled.", "At a charge of +2, it has 3 Se at 2.65 to 3.07 Å and 3 Sn at 2.91 to 3.16 Å, and 2 Sn atoms have moved 0.6 to 0.7 Å away from it. At a charge of +1, with one unpaired electron and 38% of the atoms' spin on three Sn, it has 3 Se at 2.72 to 2.75 Å and 2 Sn at 2.87 to 2.99 Å, and one Sn atom has moved 0.9 Å away from it. At a charge of 0, it has 4 Se at 2.70 to 3.20 Å and 2 Sn at 2.92 to 2.99 Å, and 2 Sn atoms have moved 0.7 to 0.8 Å away from it. At a charge of +4, it has 3 Se at 2.57 to 2.72 Å and 1 Sn at 2.84 Å, and one Sn atom has moved 1.3 Å away from it.", "At a charge of +1 a carrier has a wide orbital, which in so small a cell gains up to 0.12 eV too much by exchange with itself, so it may be bound that much less.", "No run was made at a negative charge, since the search stops where PBEsol shows no level of the defect's own for more electrons, so such a state isn't ruled out. That near the valence-band top, and at so high a charge, (+4/+2) may not lie in the gap at all, given the error of the correction for the cell's size.", "The remaining notes are on the crystal's structure and ground state.", "The crystal's relaxation began in space group Pmc2_1 with 8 atoms in the primitive cell, and ended within 0.03 Å of the higher symmetry of space group Pnma.", "At its size, the gap in r²SCAN+rVV10 is typically 20 to 40% too narrow, by our tests, and can be under half the real one."], "on_the_method": {"known_error": "This sort of defect wasn't checked systematically, but donors' levels deeper than 0.1 eV were 0.4 eV from measured ones on average, and anion vacancies' 0.2 eV."}}, "run_times": {"this_property": ["Our DFT code, r²SCAN DFPT permittivity and Born charges with their ground state (8 atoms, 100 k-points, 440-point k-mesh for the density and further k-points of its own for the field's response): 76 s on 16 vCPUs (AMD EPYC).", "Our DFT code, RPA@r²SCAN dielectric matrix at one q-point with its ground state (8 atoms, 4 k-points, 907 empty bands, 150 eV screening cutoff): 15 s on 16 vCPUs (AMD EPYC).", "Our DFT code, DD-RSH-CAM single point (8 atoms, 72 k-points): 73 s on 16 vCPUs (Intel Xeon).", "Our DFT code, DD-RSH-CAM's screened stand-in single point with band energies (8 atoms, 72 k-points, bands at 5 k-points): 3.0 min on 16 vCPUs (Intel Xeon).", "Our DFT code, r²SCAN single point, 2 runs (8 atoms): 8 s (48 k-points) and 13 s (192 k-points) on 4 vCPUs (AMD EPYC).", "Our DFT code, r²SCAN single point with band energies, 3 runs (8 atoms, 48 k-points): from 11 s (bands at 27 k-points) to 17 s (bands at 50 k-points) on 4 vCPUs (AMD EPYC), summing to 45 s.", "Our DFT code, HSE06 single point with band energies (8 atoms, 72 k-points, bands at 5 k-points): 94 s on 16 vCPUs (AMD EPYC).", "Our DFT code, r²SCAN single point with band energies (8 atoms, 96 k-points, bands at 4 k-points): 16 s on 4 vCPUs (Intel Xeon).", "Our DFT code, r²SCAN DFPT Γ-point phonons, permittivity and Born charges with their ground state (8 atoms, 100 k-points, 440-point k-mesh for the density and further k-points of its own for the field's response): 2.2 min on 16 vCPUs (AMD EPYC).", "pydefect, finite-size charge corrections, 23 runs: 2 to 3 s each on 4 vCPUs, summing to 61 s.", "Its runs, timed or not, include those on the perfect crystal, and the semilocal search for the defect's structures."]}}